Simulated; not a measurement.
{"formula": "La3PuO6Cl3", "space_group": "P2_1", "property": "Bader charges", "method": {"name": "r²SCAN+U (U = 1 eV on Pu), with Bader's analysis of the density", "program": "our DFT code", "known_error": "In our tests on over 100 crystals, our DFT code's and VASP's mean charges of an element differed by 0.01 e in the median, and by about 0.3 e at most, in perchlorates, where our DFT code's match a calculation with all the electrons."}, "notes": ["Sites are numbered by element in the order of the structure's list, and are given only where an element's atoms differ by 0.05 e or more.", "A Bader charge is not an oxidation state: in a salt it's usually smaller, and in an alloy it also counts how the atoms share the space.", "Our own script averages the atoms' charges, and gives any maximum of the density on a bond between two like atoms of a non-metal or metalloid to those atoms.", "The values leave out spin–orbit coupling.", "The remaining notes are on the crystal's structure and ground state.", "An order of f orbitals can distort a crystal far more here than it really does.", "r²SCAN+U can choose the wrong magnetic order, or give one to a crystal that really has none."], "caution": "The crystal's structure or ground state is in some doubt; see the notes after the results.", "structure": {"cell": {"a": 9.515, "b": 5.617, "c": 9.567, "beta": 119.74}, "sites": [["La", "2a", 0.0802, 0, 0.1779], ["La", "2a", 0.3164, 0.9982, 0.9075], ["La", "2a", 0.3993, 0.4968, 0.5958], ["Pu", "2a", 0.3366, 0.4903, 0.1779], ["O", "2a", 0.1513, 0.7347, 0.0294], ["O", "2a", 0.1641, 0.2519, 0.0128], ["O", "2a", 0.3531, 0.2476, 0.3412], ["O", "2a", 0.3814, 0.7278, 0.3558], ["O", "2a", 0.4729, 0.73, 0.1212], ["O", "2a", 0.4876, 0.244, 0.1514], ["Cl", "2a", 0.0557, 0.5019, 0.3074], ["Cl", "2a", 0.1881, 0.5022, 0.7418], ["Cl", "2a", 0.2454, 0.0009, 0.5525]], "relaxed_in": "r²SCAN+U (U = 1 eV on Pu)", "starting_structure": "a guess, made by putting other elements into another crystal's structure, and relaxing or resizing it with learned potentials"}, "values": {"mean_charges_e": {"La": 2.2, "Pu": 2.61, "O": -1.16, "Cl": -0.75}, "charges_of_unlike_sites_e": {"O1": -1.2, "O2": -1.17, "O3": -1.1, "O4": -1.12, "O5": -1.19, "O6": -1.17}, "mean_basin_volumes_Å3": {"La": 18.3, "Pu": 14.0, "O": 12.5, "Cl": 26.2}}, "ground_state": {"method": "r²SCAN+U", "program": "our DFT code", "energy_above_hull_meV_per_atom": 81, "magnetic_order": "ferromagnetic", "kind_of_order_is_decided_in_this_method": false}, "notes_on_the_results": {"notes": ["The remaining notes are on the crystal's structure and ground state.", "The crystal's relaxation began in space group P6_3/m with 26 atoms in the primitive cell, and didn't keep that symmetry.", "The ground state's moments on plutonium are the spins alone, without the orbital moments that spin–orbit coupling brings. The real moments on plutonium, and their order, may be quite different, or they may vanish.", "The magnetic order is undecided, since the lowest states are too close to rank with confidence."]}, "run_times": {"this_property": ["Our DFT code, r²SCAN+U single point with Bader charges (26 atoms, 128 k-points, spin-polarised): 5.0 min on 16 vCPUs (Intel Xeon)."]}}